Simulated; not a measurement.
{"formula": "BaAuSb", "space_group": "P6_3/mmc", "property": "Seebeck coefficient against doping and temperature", "of": {"carriers": "electrons"}, "method": {"name": "Boltzmann equation at a constant relaxation time, on r²SCAN's bands with spin–orbit coupling and without rVV10", "program": "The DFT code and BoltzTraP2 26.3.1", "known_error": "In our tests on six undoped semimetals at 300 K, it had the wrong sign in four, and missed the measured coefficients by 9 to 177 μV/K. In later tests with the DFT code on ScAs and WSi₂, whose bands overlap by over 1 eV, it had the right signs, and missed their small coefficients by up to 7 μV/K. Our only test on a doped crystal whose bands overlap by over 0.1 eV in r²SCAN was Cu₃SbSe₄, which is really a semiconductor, and there it missed measured coefficients by up to 340 μV/K. Our checks add no k-points between the lines that a note describes, so a value can occasionally be off by several times what they show, above all where many bands cross near an edge, as in a supercell."}, "notes": ["Each mass is that of one parabolic band with as many electrons and the same conductivity or Seebeck coefficient. Those are of the electrons alone, and count the undoped crystal's own among them.", "While one sign of carrier conducts, the coefficient depends on how the relaxation time changes with energy, and not on its length. The second set of values has scattering in proportion to the density of states, which in doped crystals missed measurements by more, nearly always falling short, and sometimes had the wrong sign. Among undoped semimetals it had the measured sign in CoSi, NbP, NbAs, TaAs and ScAs, but on r²SCAN's bands not in Fe₂VAl.", "Doping only moves the Fermi level in the static crystal's bands, which is crude at 10²¹ per cm³. Phonon drag and polarons are left out, and whether the crystal can be so doped or so heated isn't calculated."], "caution": "Some of these results are doubtful; see the notes after them.", "structure": {"cell": {"a": 4.779, "c": 9.3}, "sites": [["Ba", "2a", 0, 0, 0], ["Au", "2c", "1/3", "2/3", 0.25], ["Sb", "2d", "1/3", "2/3", 0.75]], "relaxed_in": "r²SCAN+rVV10", "starting_structure": "a measured one from the Crystallography Open Database"}, "values": {"net_doping_per_cm3": [1e+18, 1e+19, 1e+20, 1e+21], "seebeck_coefficient_microvolt_per_K": {"300 K": [15, 9, -46, -30], "600 K": [-8, -13, -60, -62], "900 K": [-21, -25, -59, -90]}, "seebeck_coefficient_with_scattering_by_density_of_states_microvolt_per_K": {"300 K": [-6, -12, 26, 18], "600 K": [-2, -2, 15, 46], "900 K": [4, 5, 16, 62]}, "seebeck_coefficient_by_axis_microvolt_per_K": {"a": {"300 K": [14, 8, -46, -29], "600 K": [-9, -14, -58, -60], "900 K": [-21, -24, -58, -86]}, "c": {"300 K": [41, 38, -80, null], "600 K": [19, 10, -94, null], "900 K": [-26, null, null, null]}}, "conductivity_over_relaxation_time_1e18_per_ohm_m_s": {"300 K": [15, 15, 22, 66], "600 K": [18, 18, 22, 64], "900 K": [22, 22, 24, 59]}, "conductivity_over_relaxation_time_by_axis_1e18_per_ohm_m_s": {"a": {"300 K": [22, 22, 32, 92], "600 K": [26, 27, 32, 89], "900 K": [31, 31, 34, 83]}, "c": {"300 K": [1.6, 1.5, 1.6, null], "600 K": [2.1, 2.0, 2.3, null], "900 K": [2.8, 2.8, 3.1, null]}}, "undoped_seebeck_coefficient_microvolt_per_K": {"300 K": 16, "600 K": -7, "900 K": -20}, "undoped_seebeck_coefficient_with_scattering_by_density_of_states_microvolt_per_K": {"300 K": -6, "600 K": -2, "900 K": 4}, "undoped_seebeck_coefficient_by_axis_microvolt_per_K": {"a": {"300 K": 15, "600 K": -8, "900 K": -20}, "c": {"300 K": 41, "600 K": 20, "900 K": -25}}, "undoped_conductivity_over_relaxation_time_1e18_per_ohm_m_s": {"300 K": 15, "600 K": 18, "900 K": 22}, "undoped_conductivity_over_relaxation_time_by_axis_1e18_per_ohm_m_s": {"a": {"300 K": 22, "600 K": 26, "900 K": 31}, "c": {"300 K": 1.6, "600 K": 2.1, "900 K": 2.8}}, "undoped_carriers_of_each_sign_per_cm3": {"300 K": 2.5e+19, "600 K": 4.1e+19, "900 K": 7.1e+19}, "fermi_level_above_the_conduction_band_bottom_eV": {"300 K": [0.22, 0.23, 0.33, 0.55], "600 K": [0.22, 0.23, 0.3, 0.53], "900 K": [0.2, 0.21, 0.26, 0.5]}, "conductivity_mass_in_electron_masses": {"300 K": [0.083, 0.086, 0.13, 0.43], "600 K": [0.11, 0.12, 0.16, 0.44], "900 K": [0.18, 0.18, 0.22, 0.48]}, "seebeck_mass_in_electron_masses": {"300 K": [0.2, 0.22, 0.37, 1.0], "600 K": [0.28, 0.3, 0.42, 1.1], "900 K": [0.42, 0.43, 0.53, 1.1]}, "highest_power_factor_over_relaxation_time_1e10_W_per_m_K2_s": {"300 K": 6.0, "600 K": 25, "900 K": 48}, "doping_at_that_power_factor_per_cm3": {"300 K": 1e+21, "600 K": 1e+21, "900 K": 1e+21}, "seebeck_coefficient_at_that_power_factor_microvolt_per_K": {"300 K": -30, "600 K": -62, "900 K": -90}, "overlap_of_these_bands_eV": 0.25}, "ground_state": {"method": "r²SCAN+rVV10", "program": "dft", "energy_above_hull_meV_per_atom": 0, "magnetic_order": "none"}, "notes_on_the_results": {"notes": ["The undoped crystal's own electrons and holes change the coefficient by 10 μV/K or more up to 10¹⁹ per cm³ at 300 K, up to 10²⁰ at 600 K and up to 10²⁰ at 900 K, and the second set's often at heavier doping and lower temperature too. Those values, of which some even have their sign reversed, hang on the overlap, and on giving electrons and holes the same relaxation time. r²SCAN can close a real gap.", "The bands have an overlap of 0.25 eV, against an overlap of 0.34 eV without spin–orbit coupling. A narrow gap or an overlap can change much with the method, and these results with it.", "Within 0.3 eV of their bottom, the conduction bands have minima at a point near k = (0, 0, 0.44) (2 valleys). Here k is in the reciprocal axes of the conventional cell. Valleys with a barrier of under 15 meV between them count as one. Where two bands cross, the interpolation can make the crossing look like a valley.", "The sums count the calculated bands' states within 1.2 eV of the band edges, with BoltzTraP2's limit on the Fermi function's argument (fd._FD_XMAX) set to 60. For the second set, our script finds the mean squared velocity at each energy in bins of 0.005 meV, on up to eight randomly shifted k-meshes.", "BoltzTraP2 interpolated the bands from 366 k-points that symmetry leaves distinct, and misses further points near the edges by about 10 meV. The crystal's lattice planes lie up to 9.3 Å apart, so each k-point near a band edge was put on a line of 16 across the zone, at right angles to those planes. As a check, the sums were repeated with lines of half as many, and with a Fourier series that is smoother from one line to the next, and on a coarser mesh of the interpolated bands, each time with other random shifts. That changes the given tables of Seebeck coefficients and conductivities by 5% or less, with a coefficient's size taken as at least 86 μV/K and at most 500. Any that it changes by over 5%, or doesn't give, is null, as is an axis's coefficient wherever its conductivity is. So is any mass or power factor that rests on one, or itself changes by over 10%, or whose best doping isn't settled.", "If the real crystal has a gap, even HSE06 may leave it too narrow or closed, since the structure was relaxed without one, which can move the bonds that set it.", "The undoped values hang on the overlap, and the coefficient above all on the assumption that electrons and holes have the same relaxation time. At 300 and 900 K the two sets disagree even in its sign, so the bands alone don't settle it.", "The values without an axis are for grains of all orientations side by side. It can conduct under 5% as well along c as it does at best, so the coefficient there is of little use, and a few carriers of the other sign can set it.", "The highest power factor is sought among the dopings of 10¹⁷ to 10²¹ per cm³ that give the coefficient the carriers' own sign, and leave the Fermi level within 0.5 eV of the overlap. At 300, 600 and 900 K it is still rising at one of those limits. At 300, 600 and 900 K its coefficient is under 100 μV/K in size, so the carriers' own conduction of heat would leave a poor thermoelectric.", "The remaining notes are on the crystal's structure and ground state.", "Learned potentials relaxed some other structures of this formula and put them higher, and DFT didn't calculate them, so one may still be lower."]}, "run_times": {"this_property": ["r²SCAN single point, 3 runs (6 atoms): from 8 s (75 k-points) to 12 s (726 k-points) on 4 vCPUs (AMD EPYC), summing to 29 s.", "r²SCAN single point with band energies, 3 runs (6 atoms, 320 k-points): from 8 s (bands at 21 k-points) to 19 s (bands at 114 k-points) on 4 vCPUs (AMD EPYC), summing to 39 s.", "r²SCAN single point with band energies (6 atoms, 320 k-points, bands at 309 k-points): 9 s on 16 vCPUs (AMD EPYC).", "r²SCAN+SOC single point with band energies, 4 runs (6 atoms, 405 k-points): from 14 s (bands at 30 k-points) to 22 s (bands at 123 k-points) on 16 vCPUs (AMD EPYC), summing to 67 s.", "r²SCAN+SOC single point with band energies (6 atoms, 405 k-points, bands at 124 k-points): 2.6 min on 4 vCPUs (Intel Xeon).", "BoltzTraP2, band interpolation and Boltzmann transport, 4 runs (6 atoms, 8 bands): from 13 s to 36 s (both of those: 366 irreducible k-points) on 4 vCPUs (AMD EPYC), summing to 96 s.", "BoltzTraP2, band interpolation and search for valleys (6 atoms, 8 bands, 248 irreducible k-points): 14 s on 4 vCPUs (Intel Xeon).", "Together these used 43 vCPU-minutes."]}}